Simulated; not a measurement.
{"material": "amorphous SiO₂/largely crystalline HfO₂ with an oxide layer of 50% Li and 50% Lu", "family": "dipole layers between amorphous silica and largely crystalline hafnia", "design": {"dopant": "Li", "codopant": "Lu", "share": 50}, "added_cations_1e14_per_cm2": {"Li": 3.63, "Lu": 3.63}, "method": "Learned potentials made this structure. NEP89 quenched the two films, and PET-MAD relaxed them, and then, with every mass set to 25 u, melted the middle of the stack at 5000 K, held it at 3200 K for 4.5 ps, cooled it to 1400 K in 9 ps and then to 100 K, and relaxed it. r²SCAN at 500 eV (PAW, Γ point, dipole correction) then relaxed it for up to 12 steps, towards 0.12 eV/Å. Atoms tagged 0 stayed where the potentials put them, and those tagged 2 moved as one body. The undoped stacks' and crystalline oxides' values were calculated beforehand in the DFT code, with the same PAW files. A threshold shift is the vacuum step of a blank, which is the same stack with a layer of HfO₂, less this stack's.", "check_against_measurements": "This method missed its check: for six elements, differences between mean shifts were 0.32 V off, where 0.25 was allowed and predicting no change gives 0.44. That supports a large change's direction, and not its size. The other quantities are unchecked. No measured shift was compared for Li. No measured shift was compared for Lu.", "limits": "There is no silicon channel, gate metal or fixed charge, and the layer was put at the interface by hand. The potentials have no explicit long-range electrostatics. PET-MAD's energies favour large dipoles more than r²SCAN's do, so it probably exaggerates differences between layers. The slab's free faces can set its gap. The melt's height is fixed by an assumed volume for each oxide, which the added thickness mostly repeats.", "note": "This is one small glass. Its step scatters from glass to glass by 0.6 to 1.2 V, depending on the layer, so only the mean of many is a prediction. A state's shares are as the DFT code divides it among the atoms, and another division would give other shares.", "zero_of_the_shifts": "The blank only adds HfO₂ to HfO₂, which should shift nothing, yet its vacuum step lies 0.26 ± 0.05 V from that of the stack with no layer, for an unknown cause. So the zero of these shifts is unsure by about that much, and those from the blank were mostly more negative than the measured ones.", "threshold_shift_of_all_cells_V": {"mean": -0.632, "standard_error": 0.084, "cells": 128, "mean_from_the_stack_with_no_layer": -0.367}, "r2SCAN": {"vacuum_step_hafnia_less_silica_eV": -0.795, "slab_gap_eV": 4.4, "highest_filled_state_shares": {"O": 0.95, "Si": 0.0, "Hf": 0.04, "Lu": 0.01, "Li": 0.0}, "lowest_empty_state_shares": {"O": 0.54, "Si": 0.04, "Hf": 0.34, "Lu": 0.05, "Li": 0.03}, "threshold_shift_V": -0.729, "largest_force_left_eV_per_angstrom": 0.115, "dopants": {"Li": {"effective_coordination_number": 2.62, "oxygen_bond_angstrom": 1.945, "share_of_its_oxygens_on_Si": 0.55, "share_of_its_oxygens_on_Hf": 0.64}, "Lu": {"effective_coordination_number": 5.8, "oxygen_bond_angstrom": 2.216, "share_of_its_oxygens_on_Si": 0.4, "share_of_its_oxygens_on_Hf": 0.8}}, "Si_O_Si_bridges": 43, "oxygens_on_one_Si": 11, "O_O_bonds": 0}, "structure_from_the_learned_potentials": {"cell_angstrom": [10.5, 10.5, 28.0], "elements": "O Si Si O O O Si O O O O Si O Si Si O Si Si O O O Si Si O O O O O O O O O Si O O O Si Si O O O Si O O O O Si O Si O Si O O O O Si O O Si Si O O Si Si O O Si O Si O O O Hf O O Hf O O Hf O O O Hf Hf Hf O O Hf O O Hf O O Hf O O O Hf O O O O O O Hf Hf O O O O O O O O O O O Hf Hf O O O O O O Hf Hf O O Hf O O Hf Hf Hf O O O O Hf O Hf Hf Hf O O O Lu Lu Li O O O Li Li O Li O Lu Lu", "tags": "1101111001111010111110111011011110010100000000110000011001111100100100001221221122211221221112221111111221112112122212211121221222112222211112211111111111111111", "positions_angstrom": [[2.668, 1.55, 11.684], [1.55, 7.904, 9.261], [0.545, 3.571, 8.725], [0.495, 0.933, 14.932], [10.05, 4.03, 9.942], [6.902, 1.283, 15.15], [5.099, 0.659, 9.321], [4.433, 6.752, 5.138], [5.133, 9.379, 5.634], [9.192, 9.334, 10.355], [4.844, 5.462, 9.389], [8.604, 4.107, 10.733], [0.447, 3.449, 15.766], [8.955, 9.348, 6.774], [4.372, 7.814, 13.863], [5.259, 4.156, 5.194], [10.07, 6.224, 12.657], [9.35, 7.756, 10.427], [1.892, 8.676, 10.659], [5.788, 2.074, 9.904], [6.827, 0.892, 12.377], [8.358, 6.497, 8.028], [1.925, 8.01, 12.17], [1.606, 2.91, 13.5], [9.396, 2.784, 13.94], [4.256, 7.725, 7.575], [8.324, 6.794, 9.653], [1.16, 6.533, 12.222], [6.817, 6.023, 7.952], [3.601, 8.743, 15.002], [4.453, 6.241, 14.219], [9.148, 5.036, 11.975], [7.018, 1.355, 10.796], [9.848, 2.943, 7.75], [9.446, 10.3, 7.988], [3.498, 7.752, 12.461], [4.066, 5.213, 5.572], [0.406, 2.46, 14.463], [5.896, 3.523, 7.604], [5.955, 1.586, 5.678], [10.474, 4.151, 5.461], [6.244, 3.152, 6.058], [1.408, 8.662, 7.811], [2.59, 8.597, 5.571], [10.284, 9.016, 5.849], [8.441, 7.936, 7.348], [3.056, 2.167, 13.181], [0.66, 0.572, 9.961], [6.064, 0.06, 6.292], [7.864, 3.404, 5.872], [1.165, 8.214, 6.278], [2.559, 4.74, 5.124], [1.379, 4.453, 7.627], [8.437, 1.181, 9.956], [3.45, 0.663, 9.437], [1.242, 4.994, 6.076], [0.971, 6.608, 6.107], [2.557, 6.643, 9.204], [2.128, 1.339, 10.159], [9.612, 0.163, 9.546], [6.082, 10.295, 10.309], [7.362, 4.369, 9.708], [9.262, 3.897, 6.536], [3.867, 6.323, 8.365], [1.76, 2.744, 9.414], [5.434, 0.229, 7.792], [4.122, 8.143, 5.977], [0.13, 7.24, 9.569], [6.134, 4.733, 8.665], [9.126, 5.378, 7.178], [7.634, 10.082, 6.135], [3.843, 5.244, 7.171], [1.894, 9.954, 14.955], [5.448, 7.65, 21.059], [5.447, 10.374, 20.866], [0.054, 2.136, 17.465], [8.947, 7.65, 21.058], [7.199, 5.164, 22.82], [0.172, 7.566, 17.542], [7.192, 3.742, 19.032], [8.95, 10.373, 20.866], [0.197, 2.723, 22.87], [8.948, 3.871, 22.447], [8.913, 4.775, 18.767], [7.473, 2.387, 13.629], [3.697, 5.165, 22.821], [8.946, 2.4, 21.058], [3.713, 2.348, 17.468], [3.697, 7.973, 22.873], [7.197, 2.722, 22.876], [8.898, 10.037, 18.782], [0.198, 1.019, 19.21], [3.733, 6.25, 19.192], [8.949, 9.12, 22.449], [0.198, 7.972, 22.872], [0.198, 10.415, 22.823], [7.229, 6.245, 19.196], [2.015, 5.126, 18.788], [5.5, 3.434, 17.171], [7.847, 2.88, 11.552], [5.908, 8.909, 16.862], [8.911, 8.582, 17.235], [0.271, 8.962, 19.003], [0.196, 5.165, 22.821], [1.948, 3.87, 22.447], [7.19, 7.507, 17.568], [3.607, 9.032, 18.551], [1.693, 6.199, 17.104], [7.197, 10.413, 22.823], [0.379, 3.766, 18.649], [7.139, 0.888, 19.154], [8.949, 5.124, 20.863], [3.674, 1.006, 19.237], [1.948, 10.373, 20.866], [5.448, 5.124, 20.865], [5.448, 2.399, 21.06], [1.96, 1.203, 17.232], [5.448, 3.871, 22.448], [7.197, 6.535, 21.347], [3.571, 3.762, 18.865], [9.024, 0.844, 17.268], [5.698, 6.054, 17.054], [1.948, 2.399, 21.058], [7.125, 8.88, 19.066], [3.698, 2.723, 22.874], [3.697, 1.284, 21.349], [5.485, 4.866, 18.73], [7.198, 7.972, 22.875], [1.947, 5.124, 20.864], [1.948, 9.12, 22.448], [8.84, 3.405, 17.16], [8.929, 6.066, 17.115], [0.197, 6.534, 21.346], [5.448, 9.121, 22.449], [0.196, 1.284, 21.348], [1.947, 7.651, 21.056], [3.698, 10.414, 22.824], [9.332, 7.532, 12.024], [0.162, 6.291, 19.211], [1.973, 10.183, 18.707], [1.346, 9.002, 13.313], [7.197, 1.285, 21.349], [3.697, 6.535, 21.347], [5.364, 10.037, 18.711], [1.353, 9.084, 16.695], [5.716, 8.689, 13.647], [3.195, 3.678, 16.073], [9.002, 4.662, 15.394], [5.02, 4.542, 15.326], [1.801, 4.827, 15.707], [4.205, 3.3, 13.294], [5.111, 0.85, 17.121], [7.053, 4.109, 14.585], [3.802, 5.146, 12.669], [6.247, 9.561, 12.056], [10.049, 6.04, 14.234], [3.771, 7.411, 17.582], [3.324, 0.89, 14.232], [5.431, 10.205, 15.221], [7.154, 2.085, 17.391]]}, "structure_after_r2SCAN": {"cell_angstrom": [10.5, 10.5, 28.0], "elements": "O Si Si O O O Si O O O O Si O Si Si O Si Si O O O Si Si O O O O O O O O O Si O O O Si Si O O O Si O O O O Si O Si O Si O O O O Si O O Si Si O O Si Si O O Si O Si O O O Hf O O Hf O O Hf O O O Hf Hf Hf O O Hf O O Hf O O Hf O O O Hf O O O O O O Hf Hf O O O O O O O O O O O Hf Hf O O O O O O Hf Hf O O Hf O O Hf Hf Hf O O O O Hf O Hf Hf Hf O O O Lu Lu Li O O O Li Li O Li O Lu Lu", "tags": "1101111001111010111110111011011110010100000000110000011001111100100100001221221122211221221112221111111221112112122212211121221222112222211112211111111111111111", "positions_angstrom": [[2.68, 1.385, 11.621], [1.5, 7.851, 9.223], [0.545, 3.571, 8.725], [0.378, 0.694, 14.732], [10.024, 3.992, 9.945], [6.811, 1.083, 15.037], [5.013, 0.609, 9.295], [4.433, 6.752, 5.138], [5.133, 9.379, 5.634], [9.21, 9.281, 10.366], [4.844, 5.465, 9.391], [8.561, 4.016, 10.725], [0.323, 3.2, 15.628], [8.955, 9.348, 6.774], [4.306, 7.618, 13.695], [5.259, 4.156, 5.194], [10.038, 6.106, 12.625], [9.336, 7.698, 10.419], [1.782, 8.619, 10.625], [5.687, 2.011, 9.906], [6.729, 0.746, 12.296], [8.358, 6.497, 8.028], [1.85, 7.859, 12.088], [1.531, 2.71, 13.383], [9.31, 2.574, 13.776], [4.256, 7.725, 7.575], [8.271, 6.785, 9.654], [1.102, 6.378, 12.109], [6.817, 6.023, 7.952], [3.51, 8.53, 14.83], [4.414, 6.04, 14.006], [9.067, 4.932, 11.986], [6.929, 1.256, 10.739], [9.848, 2.943, 7.75], [9.446, 10.3, 7.988], [3.43, 7.605, 12.3], [4.066, 5.213, 5.572], [0.312, 2.232, 14.312], [5.896, 3.523, 7.604], [5.955, 1.586, 5.678], [10.474, 4.151, 5.461], [6.244, 3.152, 6.058], [1.408, 8.662, 7.811], [2.59, 8.597, 5.571], [10.284, 9.016, 5.849], [8.441, 7.936, 7.348], [3.002, 1.989, 13.127], [0.601, 0.567, 9.958], [6.064, 0.06, 6.292], [7.864, 3.404, 5.872], [1.165, 8.214, 6.278], [2.559, 4.74, 5.124], [1.379, 4.453, 7.627], [8.344, 1.087, 9.908], [3.368, 0.599, 9.333], [1.242, 4.994, 6.076], [0.971, 6.608, 6.107], [2.534, 6.613, 9.174], [2.087, 1.285, 10.113], [9.575, 0.12, 9.55], [5.993, 10.206, 10.235], [7.335, 4.339, 9.707], [9.262, 3.897, 6.536], [3.867, 6.323, 8.365], [1.744, 2.725, 9.418], [5.434, 0.229, 7.792], [4.122, 8.143, 5.977], [0.074, 7.17, 9.486], [6.134, 4.733, 8.665], [9.126, 5.378, 7.178], [7.634, 10.082, 6.135], [3.843, 5.244, 7.171], [1.797, 9.74, 14.873], [5.237, 7.322, 20.868], [5.236, 10.045, 20.674], [-0.126, 1.843, 17.295], [8.737, 7.321, 20.866], [6.989, 4.835, 22.629], [-0.02, 7.273, 17.35], [7.005, 3.447, 18.845], [8.739, 10.044, 20.675], [-0.014, 2.394, 22.679], [8.737, 3.542, 22.256], [8.713, 4.483, 18.584], [7.378, 2.211, 13.544], [3.486, 4.836, 22.629], [8.735, 2.07, 20.866], [3.522, 2.071, 17.249], [3.486, 7.644, 22.681], [6.986, 2.394, 22.684], [8.707, 9.736, 18.591], [0.01, 0.711, 19.018], [3.523, 5.935, 19.005], [8.738, 8.791, 22.258], [-0.013, 7.643, 22.68], [-0.012, 10.086, 22.631], [7.022, 5.938, 19.005], [1.808, 4.818, 18.601], [5.312, 3.163, 16.996], [7.77, 2.772, 11.494], [5.768, 8.677, 16.668], [8.716, 8.301, 17.058], [0.082, 8.658, 18.812], [-0.014, 4.836, 22.629], [1.738, 3.541, 22.256], [6.993, 7.232, 17.399], [3.425, 8.729, 18.35], [1.501, 5.91, 16.921], [6.987, 10.084, 22.631], [0.176, 3.46, 18.488], [6.94, 0.575, 18.965], [8.739, 4.795, 20.672], [3.478, 0.702, 19.036], [1.738, 10.044, 20.674], [5.238, 4.796, 20.673], [5.238, 2.07, 20.868], [1.777, 0.896, 17.02], [5.238, 3.542, 22.256], [6.986, 6.206, 21.155], [3.346, 3.449, 18.666], [8.854, 0.556, 17.091], [5.46, 5.806, 16.892], [1.738, 2.07, 20.866], [6.92, 8.565, 18.901], [3.487, 2.394, 22.682], [3.487, 0.955, 21.157], [5.278, 4.577, 18.55], [6.988, 7.643, 22.683], [1.736, 4.795, 20.673], [1.737, 8.791, 22.257], [8.675, 3.134, 16.958], [8.731, 5.799, 16.939], [-0.014, 6.206, 21.155], [5.238, 8.792, 22.258], [-0.014, 0.955, 21.156], [1.736, 7.322, 20.864], [3.487, 10.085, 22.632], [9.319, 7.435, 12.008], [-0.05, 5.991, 19.015], [1.79, 9.874, 18.52], [1.246, 8.808, 13.241], [6.986, 0.956, 21.157], [3.486, 6.206, 21.155], [5.17, 9.749, 18.517], [1.192, 8.787, 16.521], [5.648, 8.493, 13.478], [3.032, 3.43, 15.876], [8.906, 4.449, 15.235], [4.88, 4.325, 15.177], [1.645, 4.6, 15.496], [4.166, 3.112, 13.204], [4.928, 0.583, 16.93], [6.94, 3.93, 14.464], [3.932, 4.926, 12.442], [6.198, 9.391, 11.914], [10.056, 5.9, 14.203], [3.562, 7.089, 17.393], [3.262, 0.712, 14.173], [5.322, 10.015, 15.045], [6.98, 1.816, 17.228]]}, "run_times": ["melt and quench of 2 cells with the learned potential PET-MAD, 64 runs (160 atoms): 1,886 to 5,383 s each on 4 vCPUs (AMD EPYC, Intel Xeon).", "r²SCAN relaxation, 128 runs (160 atoms): 102 to 1,441 s each on 16 vCPUs (AMD EPYC, Intel Xeon).", "HSE06 single point, 4 runs (160 atoms): 375 to 519 s each on 16 vCPUs (AMD EPYC)."]}